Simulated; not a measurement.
{"formula": "Ge", "crystal": "Ge", "space_group": "Fd-3m", "property": "how much a point defect lowers the lattice thermal conductivity", "of": {"defect": "Pb on Ge's site", "site": "8a (0.125, 0.125, 0.125)", "charge": 0, "unpaired_electrons": 0, "guest's_distance_from_that_site_in_r²SCAN_Å": 0.01, "masses_amu": {"Pb": 207.2, "Ge": 72.6}, "1e20_per_cm3_as_percent_of_the_atoms": 0.23}, "series": ["Defects on Ge's site in Ge, at a charge of 0, as scatterers of heat", "Pb on Ge's site in Ge, at each charge, as a scatterer of heat", "Pb on Ge's site in different crystals, at a charge of 0, as a scatterer of heat"], "method": {"programs": "VASP 6.6.1 for the forces, phono3py 4.13 for three-phonon scattering and the Boltzmann equation, FourPhonon 1.3 for four-phonon scattering, and our own scripts for the sum over the three lowest branches, isotope scattering (by Tamura's formula), relaxations, force constants and T-matrix", "steps": ["The defect's spin and starting structure were taken from a separate search of ours in VASP, among several structures. By that search's energies in r²SCAN, set against HSE06's band edges, this is its stable charge for Fermi levels from 0 to 0.76 eV above the valence-band top, in a gap of 0.76 eV.", "It was relaxed in r²SCAN in supercells of 64 and 216 sites, and from r²SCAN's structure in HSE06 and in PBEsol in 64, each at that method's own lattice constants. Since one k-point can distort a defect in the small supercell, r²SCAN relaxed it there with 4 symmetric ones, and the force that one alone then leaves was taken out of the other two methods' relaxations. Its distances and stretching constants are given for the large supercell in r²SCAN, and for the small one in the other two.", "In each of those, force constants were calculated for the guest and its first neighbours, and for any far-moved or spin-bearing atoms and their neighbours, by moves of ±0.02 Å, with symmetry used for equivalent atoms. In r²SCAN's small supercell that was done for the nearest 17 atoms, out to about the second neighbours, and every method takes the outer ones' part from there. HSE06 and PBEsol take the change from the small supercell to the large one from r²SCAN. Further out, to about 11 Å, the change in the force constants comes from the defect's strain and the pure crystal's third-order constants.", "Each phonon's rate of scattering is the T-matrix's, which holds to all orders for one defect in an endless crystal (after Mingo and others, 2010). It's averaged over the defect's orientations, multiplied by the concentration, and added to the phonon's other rates. A rate that is given for a frequency is a weighted mean over the phonons within about 12% of it, each scaled to it as the fourth power (or within about 20% and as the square, for the pure crystal's). So near a sharp resonance it can be far from the rate at that very frequency. Mass and bonds interfere, so their separate parts don't add up to the whole. A resonance here is a frequency at which one scattering channel's phase shift rises through an odd multiple of π/2, where that channel scatters as strongly as it can. It may be sharp or very broad, and is counted only if the shift goes on by at least 0.1π before it falls back. The shifts are found with the crystal's spectrum smoothed over about 0.2% of its highest frequency, so a resonance that needs a sharper feature of that spectrum, such as a flat band's edge, isn't counted. In 200 tests on coarser grids of frequencies and wavevectors, 96% gave the same result within 3%. In the others the lowest resonance moved by up to 60%, or was found on only one grid.", "The pure crystal was relaxed in each method, at 0 K and with no thermal expansion. HSE06's was relaxed in r²SCAN with the hybrid's change in the forces and stress added, as found in a supercell of 64 atoms.", "Its harmonic force constants come from moving each atom by ±0.02 Å, in r²SCAN in a supercell of 216 atoms. HSE06's and PBEsol's are those, plus the method's own difference from r²SCAN in 64 atoms. Each supercell has one k-point, away from Γ, and a cutoff of 420 eV. The host's Ge has its d shell in the PAW core.", "Its third- and fourth-order constants were fitted to the forces in small, randomly shaken supercells, in r²SCAN and in PBEsol. HSE06 has no fit of its own. It takes r²SCAN's, with the third order multiplied by 1.01, the ratio of the two methods' cubic forces in one shaken supercell.", "The conductivity is the lattice's alone, with three-phonon, four-phonon and natural isotope scattering, and is a mean over directions unless one is named. Relaxation times were summed over a mesh of 29,791 wavevectors, except in the three lowest branches, which our own script summed over 6,000 distinct ones that crowd towards Γ. There the three- and four-phonon rates are interpolated, with the three-phonon ones near Γ calculated on meshes two and four times as fine. For longer waves than were calculated, both are taken to fall as the square of the frequency. What the full solution of the Boltzmann equation adds to the relaxation times' result was taken from a mesh of 9,261 wavevectors, and the tunnelling between branches was added."], "known_error": "This method missed our pass mark against measurements at 300 K. For 11 impurities that give few free carriers, r²SCAN's added thermal resistivity is typically off by a factor of 1.6, either way, where the mark was 1.5. The worst three are off by 2.5 to 3, and the conductivity itself typically by 22%. Of 21 pairs of their samples that differ clearly, 15 are in the right order. A twelfth impurity gave no result. The change in the force constants is cut off beyond the nearest atoms, in every method alike. Against r²SCAN's own forces for a frozen sound wave, on ten dopants, that put the bonds' part of the scattering off by about 10% in the middle of the acoustic band, and by a typical factor of 1.5 (2.7 at worst) at the lowest frequencies tested, either way. Against published calculations of 12 defects, r²SCAN's added resistivity is within 40% for nine. For three shallow dopants it's about two to four times smaller than theirs, which we haven't explained."}, "results": {"r²SCAN": {"mean_conductivity_at_300_K_W_per_m_K": {"pure": 57.9, "1e17 per cm³": 57.8, "1e18 per cm³": 56.7, "1e19 per cm³": 50.6, "1e20 per cm³": 33.7, "1e21 per cm³": 13.5}, "defects_per_cm3_that_lower_it_by": {"a tenth": 7.1e+18, "half": 1.6e+20}, "with_1e20_defects_per_cm3": {"fall_at_300_K_percent": 42, "added_thermal_resistivity_at_300_K_m_K_per_kW": 12, "conductivity_at_300_K_with_part_of_the_scattering_W_per_m_K": {"the change of mass alone": 36.2, "the change of the bonds alone": 48.7}, "other_conductivities_W_per_m_K": {"at 200 K": {"pure": 90.7, "with_defects": 46.3}, "at 400 K": {"pure": 42.4, "with_defects": 26.8}, "at 600 K": {"pure": 27.0, "with_defects": 19.0}, "with boundaries that limit free paths to 20 nm, at 300 K": {"pure": 8.64, "with_defects": 6.85}, "with boundaries that limit free paths to 100 nm, at 300 K": {"pure": 19.9, "with_defects": 13.0}, "with boundaries that limit free paths to 1000 nm, at 300 K": {"pure": 37.5, "with_defects": 20.7}}, "below_which_half_of_the_heat_is_carried_by_relaxation_times_at_300_K": {"frequency_THz": {"pure": 1.7}, "free_path_nm": {"pure": 270}}, "mean_scattering_rates_of_phonons_at_300_K_per_ns": {"0.5 THz": {"by_the_defects": 0.05, "by_their_mass_alone": 0.041, "by_their_bonds_alone": 0.005, "in_the_pure_crystal": 0.72}, "1 THz": {"by_the_defects": 1.7, "by_their_mass_alone": 0.98, "by_their_bonds_alone": 0.09, "in_the_pure_crystal": 3.2}, "1.5 THz": {"by_the_defects": 140, "by_their_mass_alone": 15, "by_their_bonds_alone": 0.95, "in_the_pure_crystal": 8.7}, "2 THz": {"by_the_defects": 52, "by_their_mass_alone": 70, "by_their_bonds_alone": 35, "in_the_pure_crystal": 21}, "3 THz": {"by_the_defects": 42, "by_their_mass_alone": 25, "by_their_bonds_alone": 24, "in_the_pure_crystal": 58}, "4 THz": {"by_the_defects": 10, "by_their_mass_alone": 11, "by_their_bonds_alone": 3.9, "in_the_pure_crystal": 55}}}, "lowest_resonance": {"frequency_THz": 1.6}, "the_guest's_neighbours": [{"to": "4 Ge", "distance_Å": 2.64, "stretching_constant_eV_per_Å2": 7.1}], "Ge's_neighbours_in_the_pure_crystal": [{"to": "4 Ge", "distance_Å": 2.46, "stretching_constant_eV_per_Å2": 6.8}], "principal_stiffnesses_against_moving_that_atom_alone_eV_per_Å2": {"Pb": [10.8, 10.8, 10.8], "Ge in the pure crystal": [11.7, 11.7, 11.7]}}, "HSE06": {"mean_conductivity_at_300_K_W_per_m_K": {"pure": 63.6, "1e17 per cm³": 63.5, "1e18 per cm³": 62.2, "1e19 per cm³": 55.3, "1e20 per cm³": 36.6, "1e21 per cm³": 14.6}, "defects_per_cm3_that_lower_it_by": {"a tenth": 6.7e+18, "half": 1.6e+20}, "with_1e20_defects_per_cm3": {"fall_at_300_K_percent": 42, "added_thermal_resistivity_at_300_K_m_K_per_kW": 12, "conductivity_at_300_K_with_part_of_the_scattering_W_per_m_K": {"the change of mass alone": 39.2, "the change of the bonds alone": 53.9}, "other_conductivities_W_per_m_K": {"at 200 K": {"pure": 99.6, "with_defects": 50.2}, "at 400 K": {"pure": 46.5, "with_defects": 29.1}, "at 600 K": {"pure": 29.7, "with_defects": 20.7}, "with boundaries that limit free paths to 20 nm, at 300 K": {"pure": 8.86, "with_defects": 7.01}, "with boundaries that limit free paths to 100 nm, at 300 K": {"pure": 20.7, "with_defects": 13.4}, "with boundaries that limit free paths to 1000 nm, at 300 K": {"pure": 39.8, "with_defects": 21.6}}, "below_which_half_of_the_heat_is_carried_by_relaxation_times_at_300_K": {"frequency_THz": {"pure": 1.7}, "free_path_nm": {"pure": 320}}, "mean_scattering_rates_of_phonons_at_300_K_per_ns": {"0.5 THz": {"by_the_defects": 0.047, "by_their_mass_alone": 0.039, "by_their_bonds_alone": 0.0045, "in_the_pure_crystal": 0.64}, "1 THz": {"by_the_defects": 1.6, "by_their_mass_alone": 0.92, "by_their_bonds_alone": 0.079, "in_the_pure_crystal": 2.8}, "1.5 THz": {"by_the_defects": 110, "by_their_mass_alone": 14, "by_their_bonds_alone": 0.76, "in_the_pure_crystal": 8.0}, "2 THz": {"by_the_defects": 52, "by_their_mass_alone": 74, "by_their_bonds_alone": 30, "in_the_pure_crystal": 18}, "3 THz": {"by_the_defects": 41, "by_their_mass_alone": 25, "by_their_bonds_alone": 23, "in_the_pure_crystal": 58}, "4 THz": {"by_the_defects": 13, "by_their_mass_alone": 11, "by_their_bonds_alone": 6.1, "in_the_pure_crystal": 53}}}, "lowest_resonance": {"frequency_THz": 1.6}, "the_guest's_neighbours": [{"to": "4 Ge", "distance_Å": 2.63, "stretching_constant_eV_per_Å2": 7.5}], "Ge's_neighbours_in_the_pure_crystal": [{"to": "4 Ge", "distance_Å": 2.46, "stretching_constant_eV_per_Å2": 7.2}], "principal_stiffnesses_against_moving_that_atom_alone_eV_per_Å2": {"Pb": [11.1, 11.1, 11.1], "Ge in the pure crystal": [12.1, 12.1, 12.1]}}, "PBEsol": {"mean_conductivity_at_300_K_W_per_m_K": {"pure": 48.4, "1e17 per cm³": 48.3, "1e18 per cm³": 47.5, "1e19 per cm³": 42.7, "1e20 per cm³": 29.2, "1e21 per cm³": 12.4}, "defects_per_cm3_that_lower_it_by": {"a tenth": 7.8e+18, "half": 1.9e+20}, "with_1e20_defects_per_cm3": {"fall_at_300_K_percent": 40, "added_thermal_resistivity_at_300_K_m_K_per_kW": 14, "conductivity_at_300_K_with_part_of_the_scattering_W_per_m_K": {"the change of mass alone": 31.5, "the change of the bonds alone": 41.0}, "other_conductivities_W_per_m_K": {"at 200 K": {"pure": 77.1, "with_defects": 40.8}, "at 400 K": {"pure": 35.0, "with_defects": 23.0}, "at 600 K": {"pure": 21.8, "with_defects": 15.8}, "with boundaries that limit free paths to 20 nm, at 300 K": {"pure": 7.3, "with_defects": 5.94}, "with boundaries that limit free paths to 100 nm, at 300 K": {"pure": 16.0, "with_defects": 11.0}, "with boundaries that limit free paths to 1000 nm, at 300 K": {"pure": 30.3, "with_defects": 17.6}}, "below_which_half_of_the_heat_is_carried_by_relaxation_times_at_300_K": {"frequency_THz": {"pure": 1.4}, "free_path_nm": {"pure": 370}}, "mean_scattering_rates_of_phonons_at_300_K_per_ns": {"0.5 THz": {"by_the_defects": 0.068, "by_their_mass_alone": 0.053, "by_their_bonds_alone": 0.0068, "in_the_pure_crystal": 0.77}, "1 THz": {"by_the_defects": 3.4, "by_their_mass_alone": 1.5, "by_their_bonds_alone": 0.13, "in_the_pure_crystal": 3.5}, "1.5 THz": {"by_the_defects": 120, "by_their_mass_alone": 45, "by_their_bonds_alone": 4.2, "in_the_pure_crystal": 12}, "2 THz": {"by_the_defects": 41, "by_their_mass_alone": 43, "by_their_bonds_alone": 49, "in_the_pure_crystal": 34}, "3 THz": {"by_the_defects": 40, "by_their_mass_alone": 22, "by_their_bonds_alone": 28, "in_the_pure_crystal": 80}, "4 THz": {"by_the_defects": 11, "by_their_mass_alone": 17, "by_their_bonds_alone": 0.57, "in_the_pure_crystal": 99}}}, "lowest_resonance": {"frequency_THz": 1.4}, "the_guest's_neighbours": [{"to": "4 Ge", "distance_Å": 2.64, "stretching_constant_eV_per_Å2": 7.0}], "Ge's_neighbours_in_the_pure_crystal": [{"to": "4 Ge", "distance_Å": 2.47, "stretching_constant_eV_per_Å2": 6.6}], "principal_stiffnesses_against_moving_that_atom_alone_eV_per_Å2": {"Pb": [10.1, 10.1, 10.1], "Ge in the pure crystal": [10.9, 10.9, 10.9]}}}, "agreement": "At 300 K, 1e20 of these defects per cm³ lower the mean conductivity by 42% in r²SCAN, 42% in HSE06 and 40% in PBEsol. So the methods agree closely on the added resistivity, whose largest value is 1.17 times the smallest. Beside that of the Ge that it replaces, the guest's mean stiffness is 8% lower in r²SCAN, 8% lower in HSE06 and 8% lower in PBEsol. In every method the change of mass alone scatters more than that of the bonds. The lowest resonance is at 1.6 THz in r²SCAN, 1.6 THz in HSE06 and 1.4 THz in PBEsol.", "structure": {"host": {"cell_in_Å": {"r²SCAN": {"a": 5.68}, "HSE06": {"a": 5.675}, "PBEsol": {"a": 5.701}}, "sites_in_r²SCAN": [["Ge", "8a", 0.125, 0.125, 0.125]], "origin_choice": 2, "starting_structure": "a measured one from the Crystallography Open Database"}, "the_guest's_place_in_r²SCAN_as_fractions_of_the_cell": [0.124, 0.125, 0.125], "nearby_atoms_in_r²SCAN_in_Å_from_the_guest_with_x_along_a_and_y_in_the_plane_of_a_and_b": [["Pb", 0.0, 0.0, 0.0], ["Ge", 1.53, -1.53, 1.52], ["Ge", 1.53, 1.52, -1.53], ["Ge", -1.52, -1.53, -1.53], ["Ge", -1.53, 1.53, 1.53], ["Ge", 0.0, 2.87, 2.87], ["Ge", -2.87, 0.0, 2.87], ["Ge", -2.87, 2.87, 0.0], ["Ge", 0.0, -2.88, -2.88], ["Ge", -2.87, -2.88, -0.01], ["Ge", 2.88, 2.87, -0.01], ["Ge", 2.88, 0.0, -2.88], ["Ge", 0.01, 2.87, -2.88], ["Ge", -2.87, -0.01, -2.88], ["Ge", 0.01, -2.88, 2.87], ["Ge", 2.88, -2.88, 0.0], ["Ge", 2.88, -0.01, 2.87]]}, "notes": {"on all the methods": ["These values are for this defect alone, spread at random, with no clusters or precipitates. The higher concentrations may be far more than the crystal can dissolve.", "Spin–orbit coupling is left out.", "In r²SCAN, the added resistivity at 1e20 per cm³ changes by 2.1% without the finest mesh of wavevectors, by relaxation times, and by 1.2% if the second neighbours' own force constants come from the strain alone.", "The pure crystal's band gap closes, or nearly so, at Γ in PBEsol. The supercells' k-points avoid Γ, and have a gap.", "The pure crystal's own force constants and scattering rates were calculated once beforehand, in 178 core-hours, which the runs below leave out."]}, "run_times": ["r²SCAN relaxation in VASP, 2 runs (64 to 216 atoms): 512 to 1,017 s each on 32 vCPUs (AMD EPYC).", "r²SCAN relaxation in VASP (64 atoms): 56 s on 16 vCPUs (Intel Xeon).", "r²SCAN force constants in VASP (64 atoms): 519 s on 16 vCPUs (AMD EPYC).", "the change in the force constants, and the supercell's stability, 4 runs: 1 to 2 s each on 4 vCPUs (AMD EPYC, Intel Xeon).", "r²SCAN force constants in VASP, 2 runs (216 atoms): 951 to 2,597 s each on 32 vCPUs (AMD EPYC, Intel Xeon).", "the T-matrix, and the Boltzmann equation in phono3py, 3 runs: 297 to 451 s each on 16 vCPUs (AMD EPYC, Intel Xeon).", "the scattering's phase shifts, for any resonances, 3 runs: 83 to 89 s each on 16 vCPUs (AMD EPYC, Intel Xeon).", "HSE06 relaxation in VASP (64 atoms): 279 s on 16 vCPUs (Intel Xeon).", "HSE06 force constants in VASP (64 atoms): 2,634 s on 16 vCPUs (Intel Xeon).", "PBEsol relaxation in VASP (64 atoms): 42 s on 16 vCPUs (AMD EPYC).", "PBEsol force constants in VASP (64 atoms): 214 s on 16 vCPUs (Intel Xeon)."]}